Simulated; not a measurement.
{"formula": "TiSi", "space_group": "Pnma", "property": "barrier to an atom's migration", "of": {"atom": "Si", "mechanism": "vacancy", "path": "the easiest"}, "method": {"name": "r²SCAN in a supercell, on paths from nudged elastic bands in the learned potential PET-MAD", "program": "The DFT code, with UPET 0.3.1 and ASE 3.30 for the paths", "known_error": "For vacancies in eight pure metals in our tests, plain r²SCAN missed measured barriers by 0.12 eV on average."}, "notes": ["The barrier is the least energy, above the lowest form of one isolated vacancy, at which the hops that were found join into an endless path. The energy to make the vacancy, its binding to other defects, and zero-point motion are left out.", "The supercell has 64 atoms and repeats every 10.0 Å, with the crystal's lattice held. The vacancy is neutral, since the crystal is a metal.", "The potential's own values, the neighbours at the saddle and the size corrections come from structures that the learned potential PET-MAD relaxed and DFT didn't. The potential was trained on r²SCAN.", "For the vacancy and the saddle, DFT's energy is that of a structure which the potential relaxed and DFT didn't, since DFT's forces on it were already small. Only hops between Si's own sites were tried, though in an alloy a path through another element's may be lower.", "Each energy has its own size correction, for the strain between the defect and its periodic copies, which the potential finds in a cell of 256 atoms.", "Fixed settings of the search for hops, unless a run says otherwise: BFGS relaxes the defect's forms to 0.015 eV/Å or for 150 steps, whichever comes first. A band starts with 5 to 9 images between its ends, and has springs of 1 eV/Å² and the improved tangent. FIRE moves it to 0.3 eV/Å or for 25 steps, and then, with its top image climbing and looser limits for the others, to 0.04 eV/Å or for 80 steps. A band that passes a resting place is split there. A top image that hasn't settled is then moved on its own, by BFGS. A hop is given up if its ends relax to other places, if over 0.12 eV/Å is left on its top image, or if an atom jumps over 2.2 Å between images. In a larger cell BFGS relaxes each form and saddle to 0.01 eV/Å or for 110 steps, with a saddle kept from moving along its band. Any band still running 120 minutes into the search is stopped, and so is any relaxation at 180 minutes.", "Fixed settings of DFT's correction of a hop: it takes up to 10 quasi-Newton steps, which start from the potential's force constants and move no atom over 0.2 Å. They end once the next is predicted to change the energy by under 0.02 eV, or 0.06 after the last that is allowed, and that change is added. A saddle whose first forces reach 0.15 eV/Å (rms) is also tested by a step off it."], "caution": "Some of these results are doubtful; see the notes after them.", "structure": {"cell": {"a": 6.513, "b": 3.628, "c": 4.99}, "sites": [["Ti", "4c", 0.1759, 0.25, 0.1282], ["Si", "4c", 0.044, 0.25, 0.6449]], "relaxed_in": "r²SCAN", "starting_structure": "a calculated one from the Materials Project"}, "values": {"barrier_eV": 0.74, "path_crosses_the_crystal": "along b", "hops_calculated_in_DFT": [{"between": "two Si sites", "length_Å": 2.39, "saddle_above_the_lowest_form_eV": 0.74}], "neighbours_of_the_moving_atom": {"at_the_limiting_saddle": "4 Ti at 2.47 Å and 2 Si at 2.68 Å", "nearest_other_atom_there": "Ti at 3.38 Å", "nearest_Ti_there_had_they_not_moved": "2.37 Å", "nearest_Ti_when_it_is_on_its_lattice_site": "7 at 2.56 to 2.76 Å"}, "size_correction_in_the_barrier_eV": 0.0, "by_the_learned_potential_alone": {"barrier_eV": 0.86, "energies_along_the_limiting_hop_without_size_correction_eV": [0.0, 0.21, 0.64, 0.86, 0.67, 0.23, 0.01], "limiting_hop_bows_by_Å": 0.0}}, "ground_state": {"method": "r²SCAN", "program": "dft", "energy_above_hull_meV_per_atom": 0, "magnetic_order": "none"}, "notes_on_the_results": {"notes": ["On the potential's vacancy and saddle, r²SCAN found forces of 0.07 eV/Å (rms), so small that the energy to be gained by relaxing was only estimated.", "No barrier is given for all three directions, since the lowest path that was found between Si's own sites needs a hop of 3.42 Å, while Ti's lie 2.56 Å from them, so that a cycle of jumps through those, which isn't tried, may be lower.", "In the supercell the potential has 0.86 eV for the saddle that limits its own easiest path, and on the same structures, with no atom moved, a second potential, PET-OMat, has 0.81 eV.", "The search follows a limited number of forms and hops, and can miss a lower path. Of 6 candidate hops, 2 were followed to a saddle."]}, "run_times": {"this_property": ["The learned potential PET-MAD, relaxations and nudged elastic bands for a vacancy's hops (63 atoms, at least 2 paths, minima and saddles relaxed again with 255 atoms): 98 s on 16 vCPUs (AMD EPYC).", "The learned potential PET-MAD, finite-difference Hessian to precondition DFT's steps, 2 runs (63 atoms): 73 s each on 4 vCPUs (AMD EPYC).", "r²SCAN single point, 2 runs (63 atoms, 72 k-points): 1.9 to 2.1 min each on 16 vCPUs (Intel Xeon).", "Together these used 1.7 vCPU-hours."]}}